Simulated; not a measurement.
{"formula": "Cs4PbCl6", "space_group": "R-3c", "property": "spin–orbit splittings at the band edges", "method": {"name": "r²SCAN with spin–orbit coupling", "program": "dft", "known_error": "In our tests on 11 semiconductors with no atom heavier than tellurium, r²SCAN's split-off energies were typically 5% under the measured ones (in Carrier and Wei, arXiv:cond-mat/0403409), while its gaps are usually too narrow, and its spin splittings have had only one test against measurement (Sakano et al., arXiv:1205.3005)."}, "notes": ["The bands, and so the gap, were made self-consistent with spin–orbit coupling, with no atom moved.", "The crystal has an inversion, which with time reversal keeps every level twofold, so no band's spins are split.", "The ground state's gap with the coupling is from another run, whose band edges were sought in another way.", "Coordinates of k are in the reciprocal axes of the conventional cell.", "The remaining notes are on the crystal's structure and ground state.", "Without spin–orbit coupling, the gap in r²SCAN+rVV10 of a halide of Tl or Pb is typically about 10% too narrow.", "With spin–orbit coupling a gap in r²SCAN+rVV10 is usually too narrow, so it needn't be nearer the real one than the gap without."], "structure": {"cell": {"a": 13.037, "c": 16.576}, "sites": [["Cs", "6a", 0, 0, 0.25], ["Cs", "18e", 0.3738, 0, 0.25], ["Pb", "6b", 0, 0, 0], ["Cl", "36f", 0.0278, 0.1928, 0.3986]], "relaxed_in": "r²SCAN+rVV10", "starting_structure": "a calculated one from the Materials Project"}, "values": {"r²SCAN_gap_without_the_coupling_eV": 4.61, "r²SCAN_gap_with_the_coupling_eV": 3.9, "valence_top_at": "near k = (0, 0, 1.37)", "conduction_bottom_at": "near k = (0, 0, 1.37)", "valence_spin_splitting_meV": 0, "valence_spin_splitting_coefficient_α_eV_Å": 0, "conduction_spin_splitting_meV": 0, "conduction_spin_splitting_coefficient_α_eV_Å": 0}, "measured": ["Measured: optical gap 4.32 eV (polycrystal, optical absorption).", "Measured: optical gap 4.37 eV (optical absorption)."], "ground_state": {"method": "r²SCAN+rVV10", "program": "dft", "energy_above_hull_meV_per_atom": 0, "magnetic_order": "none"}, "notes_on_the_results": {"notes": ["Without the coupling, neither edge is a threefold level that lies clear of the other bands, so no split-off energy is given."]}, "run_times": {"this_property": ["r²SCAN single point, 2 runs (22 atoms): 23 s (3×3×3 k-mesh) and 35 s (54 k-points) on 4 vCPUs (AMD EPYC).", "r²SCAN single point with band energies, 2 runs (22 atoms, 3×3×3 k-mesh): 12 s (bands at 12 k-points) and 19 s (bands at 24 k-points) on 16 vCPUs (AMD EPYC).", "r²SCAN+SOC single point with band energies (22 atoms, 3×3×3 k-mesh, with a search for the band edges over many further k-points): 26 s on 16 vCPUs (AMD EPYC).", "Together these used 19 vCPU-minutes."]}}